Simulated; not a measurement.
{"formula": "NaCuC2", "space_group": "P4/mmm", "property": "lattice thermal conductivity", "of": {"temperature_K": 300}, "method": {"name": "the phonons' Boltzmann equation with three-phonon, four-phonon and isotope scattering, and wave-like tunnelling between branches, on forces from r²SCAN", "program": "The DFT code, and phono3py 4.13, with our own scripts for the force constants, the four-phonon rates and the isotopes' scattering", "known_error": "In our test of r²SCAN near 300 K on 44 crystals that are bonded in three dimensions, it lay typically 13% above single crystals' measured values and 50% above polycrystals', and one in ten was off by a factor of 2. Our first tests had four-phonon rates from the quartic constants alone. With this record's method, on r²SCAN's or r²SCAN+rVV10's forces from the DFT code, 68 crystals' conductivities near 300 K lay a median of 12% above their measured values, and missed them by a factor of 1.3 on average. Most of those have no molecular ion."}, "notes": ["The conductivity is a mean over directions, for the perfect lattice as it is at 0 K, whether or not that survives to this temperature.", "The force constants were fitted to the forces in 96 randomly displaced supercells, with Born charges found by perturbation theory with r²SCAN.", "The strongest bonds set the cubic forces' share, which says little of a loosely held atom.", "The carriers' medians are weighted by the heat that each mode carries, and that of the free path needn't be the product of the other two. These medians follow whichever modes still carry the heat, so more scattering can raise them.", "The carriers' speed along a direction is only its part that way, and the figures that name no direction are of the mean.", "Branches are counted from the lowest at each wavevector.", "The phonons' mesh has 3,757 wavevectors, and a listed mode's share of the heat is that of all its equivalent wavevectors together. The modes nearest Γ also stand for the longer waves that the mesh misses, so their shares, and those of the lowest frequencies, depend on the mesh.", "Tunnelling between branches is in the conductivity, and is left out of the shares of the heat and of the medians.", "The grains' walls are taken to scatter every phonon. The values by axis within one grain include tunnelling.", "The crystal is taken as perfectly ordered, and any mixing of its elements on one kind of site, as in a solid solution, would usually lower the conductivity, and greatly if their masses differ widely.", "Wavevectors q are in the reciprocal axes of the conventional cell.", "The remaining notes are on the crystal's structure and ground state.", "In an intermetallic compound, boride, carbide or silicide of a transition metal, the gap in r²SCAN can be too wide as well as too narrow."], "structure": {"cell": {"a": 3.725, "c": 4.913}, "sites": [["Na", "1a", 0, 0, 0], ["Cu", "1d", 0.5, 0.5, 0.5], ["C", "2h", 0.5, 0.5, 0.1266]], "relaxed_in": "r²SCAN", "starting_structure": "a calculated one from the Materials Cloud three-dimensional crystals database, as copied in the data set Massive Atomic Diversity"}, "values": {"conductivity_W_per_m_K": 17, "conductivity_by_axis_W_per_m_K": {"a": 3.0, "b": 3.0, "c": 44}, "isotopically_pure_conductivity_W_per_m_K": 17, "conductivity_in_100_nm_grains_W_per_m_K": 13, "conductivity_by_axis_within_one_100_nm_grain_W_per_m_K": {"a": 2.1, "b": 2.1, "c": 35}, "frequency_below_which_heat_is_carried_in_100_nm_grains_cm-1": {"50%": 152, "90%": 308}, "percent_of_heat_by_the_lowest_three_branches_in_100_nm_grains": 27, "lattice_thermal_diffusivity_mm2_per_s": 8.8, "isochoric_heat_capacity_MJ_per_m3_K": 1.9, "heat_carriers": {"median_free_path_nm": 23, "median_speed_km_per_s": 8.5, "median_lifetime_ps": 1.8, "percent_of_heat_capacity_that_carries_half_the_heat": 4.7}, "heat_carriers_along_the_best_direction": {"median_speed_km_per_s": 9.0, "median_lifetime_ps": 1.8, "percent_of_heat_capacity_that_carries_half_the_heat": 3.0}, "heat_carriers_along_the_worst_direction": {"median_speed_km_per_s": 1.5, "median_lifetime_ps": 10, "percent_of_heat_capacity_that_carries_half_the_heat": 0.72}, "frequency_below_which_heat_is_carried_cm-1": {"50%": 151, "90%": 297}, "percent_of_heat_by_frequency_cm-1": {"0 to 100": 46, "100 to 150": 3, "150 to 200": 19, "200 to 250": 12, "250 to 300": 11, "300 to 350": 4, "350 to 400": 1, "over 400": 4}, "percent_of_heat_by_branch": {"1": 7, "2": 13, "3": 12, "4": 30, "5": 4, "6": 15, "7 to 12": 19}, "modes_that_carry_the_most_heat": [{"branch": 4, "at": "q = (8/17, 7/17, 1/13)", "equivalent_wavevectors": 16, "frequency_cm-1": 82, "speed_km_per_s": 13, "lifetime_ps": 5.1, "percent_of_heat": 1.6}, {"branch": 3, "at": "q = (2/17, 1/17, 1/13)", "equivalent_wavevectors": 16, "frequency_cm-1": 64, "speed_km_per_s": 9.2, "lifetime_ps": 9.0, "percent_of_heat": 1.6}, {"branch": 4, "at": "q = (8/17, 6/17, 1/13)", "equivalent_wavevectors": 16, "frequency_cm-1": 83, "speed_km_per_s": 12, "lifetime_ps": 5.3, "percent_of_heat": 1.5}, {"branch": 3, "at": "q = (3/17, 1/17, 1/13)", "equivalent_wavevectors": 16, "frequency_cm-1": 66, "speed_km_per_s": 8.2, "lifetime_ps": 9.9, "percent_of_heat": 1.3}, {"branch": 4, "at": "q = (8/17, 5/17, 1/13)", "equivalent_wavevectors": 16, "frequency_cm-1": 84, "speed_km_per_s": 11, "lifetime_ps": 5.1, "percent_of_heat": 1.3}, {"branch": 3, "at": "q = (1/17, 0, 1/13)", "equivalent_wavevectors": 8, "frequency_cm-1": 63, "speed_km_per_s": 9.9, "lifetime_ps": 8.1, "percent_of_heat": 1.1}, {"branch": 3, "at": "q = (1/17, 1/17, 1/13)", "equivalent_wavevectors": 8, "frequency_cm-1": 63, "speed_km_per_s": 9.7, "lifetime_ps": 8.3, "percent_of_heat": 1.0}, {"branch": 4, "at": "q = (8/17, 4/17, 1/13)", "equivalent_wavevectors": 16, "frequency_cm-1": 85, "speed_km_per_s": 9.8, "lifetime_ps": 4.8, "percent_of_heat": 0.9}], "heat_capacity_weighted_anharmonic_linewidth_percent_of_frequency": 2.7, "cubic_forces_at_classical_thermal_displacements_percent_of_harmonic": 17, "four_phonon_percent_of_heat_carrying_phonons_scattering": 10, "tunnelling_percent_of_conductivity": 1}, "ground_state": {"method": "r²SCAN", "program": "dft", "energy_above_hull_meV_per_atom": 283, "magnetic_order": "none"}, "notes_on_the_results": {"notes": ["The isotopes' scattering is by Tamura's formula, with each atom's density of modes from our own sum over 83,333 wavevectors, in place of phono3py's widths.", "The four-phonon rates are our own sum of the golden rule. Beside the quartic constants, their amplitude has the cubic ones in second order, which cancel much of the quartic term where stiff bonds swing.", "Resonances, which the three-phonon rates already count, are subtracted from the four-phonon ones, and a rate that then falls below zero is set to zero.", "The conductivity would be 17% higher without four-phonon scattering, and 12% lower in the relaxation-time approximation.", "Our own correction for the longest sound waves, which phono3py's mesh samples poorly, gives 2% of the conductivity.", "By the fitted force constants, the lowest optical mode at Γ is 99 cm⁻¹, moving the atoms mostly along c, with 79% of its kinetic energy on Na and 16% on Cu; and the lowest mode of the waves that double the cell, at M, is 31 cm⁻¹, moving the atoms mostly along c, with 72% of its kinetic energy on Cu and 28% on C. Under 40 cm⁻¹ the fit can be off by tens of cm⁻¹, and can hide a weak instability. A mode can be low because its atoms are heavy, so these shares needn't show which atom is held most loosely.", "A separate calculation of its harmonic spectrum, by frozen waves, found no imaginary mode at its own wavevectors."]}, "run_times": {"this_property": ["Drawing of randomly displaced supercells: 1 s on 4 vCPUs (AMD EPYC).", "r²SCAN single point, 96 runs: from 6 s (16 atoms, 18 k-points) to 29 s (32 atoms, 16 k-points) on 4 vCPUs, summing to 26 min.", "r²SCAN single point, 4 runs (32 atoms): from 10 s to 14 s (both of those: 3×3×3 k-mesh) on 16 vCPUs (AMD EPYC), summing to 52 s.", "r²SCAN DFPT permittivity and Born charges with their ground state (4 atoms, 360 k-points, further k-points of its own for the field's response): 22 s on 4 vCPUs (AMD EPYC).", "phono3py and our own script, phonon Boltzmann transport with three-phonon scattering and randomly sampled four-phonon processes, after a fit of force constants to given forces (4 atoms, 3,757 three-phonon q-points): 19 min on 16 vCPUs (AMD EPYC).", "Together these used 7.0 vCPU-hours."]}}